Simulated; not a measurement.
{"formula": "YMg5Ag", "space_group": "Cmcm", "property": "relaxed structure and formation energy", "method": {"name": "r²SCAN", "program": "dft", "known_error": "On alloys and other crystals with few anions or none in our tests, it missed measured formation enthalpies by 0.05 eV per atom and volumes by 1.5% on average. Its competing phases and elements may have used any of our builds. Put on one zero, their energies agreed within 0.13 meV per atom in nine of ten, but about one magnetic run in fifty ended in another state."}, "notes": ["A learned potential took the relaxation's first steps, and DFT finished it. No distortion of lower symmetry was looked for, except any that an order of spins or orbitals brings, so the crystal may be unstable against one.", "The hull is built from a list of measured and predicted phases of these elements, in the same method. Most of those were relaxed by a learned potential and then loosely by DFT, which in a few left the potential's cell as it was.", "In our tests the cohesive energies of 22 transition metals missed by 0.4 eV per atom on average, and a compound carries its elements' errors in proportion.", "The states at the Fermi level are averaged over about 0.1 eV.", "A label such as Mg1 counts that element's sites, in the structure's order.", "The formation energy is relative to hcp Y (ferromagnetic in r²SCAN, unlike the real metal; the moments lower that metal by about 40 meV per Y atom), hcp Mg and fcc Ag.", "Our list of phases has no other structure of this formula, so none was compared."], "structure": {"cell": {"a": 4.676, "b": 10.315, "c": 13.238}, "sites": [["Y", "4c", 0, 0.13, 0.25], ["Mg", "4a", 0, 0, 0], ["Mg", "8f", 0, 0.2898, 0.5707], ["Mg", "8f", 0, 0.4221, 0.1368], ["Ag", "4c", 0, 0.8405, 0.25]], "relaxed_in": "r²SCAN", "before_relaxation": {"source": "a guess, made by putting other elements into another crystal's structure, and relaxing or resizing it with learned potentials", "space_group": "Cmcm", "cell": {"a": 4.577, "b": 10.317, "c": 13.579}, "sites": [["Y", "4c", 0, 0.1257, 0.25], ["Mg", "4a", 0, 0, 0], ["Mg", "8f", 0, 0.2922, 0.5714], ["Mg", "8f", 0, 0.4174, 0.1378], ["Ag", "4c", 0, 0.8339, 0.25]]}}, "values": {"formation_energy_eV_per_atom": -0.137, "energy_above_hull_meV_per_atom": 1, "cohesive_energy_eV_per_atom": 2.36, "band_gap_eV": 0.0, "states_at_fermi_level_per_eV_per_atom": 0.4, "unenhanced_sommerfeld_coefficient_mJ_per_K2_per_mol_of_atoms": 0.94, "density_g_per_cm3": 3.31, "volume_Å3_per_atom": 22.81, "magnetic_order": "none", "dimensions_of_bonding": 3, "is_polar": false, "nearest_neighbours_Å": {"Mg–Ag": 2.73, "Y–Ag": 2.99, "Mg–Mg": 3.0}, "neighbours": {"Y": "3 Ag (1 at 2.99 and 2 at 3.19 Å) and 12 Mg at 3.37 to 3.57 Å", "Mg1": "10 Mg (4 at 3.06, 2 at 3.13 and 4 at 3.32 Å) and 2 Y at 3.57 Å", "Mg2": "1 Ag at 2.73 Å, 9 Mg at 3.07 to 3.32 Å and 2 Y at 3.43 Å [cuboctahedron]", "Mg3": "2 Ag at 2.90 Å, 7 Mg at 3.00 to 3.32 Å and 3 Y (1 at 3.37 and 2 at 3.51 Å)", "Ag": "6 Mg (2 at 2.73 and 4 at 2.90 Å) and 3 Y (1 at 2.99 and 2 at 3.19 Å)"}, "lowest_mixture_of_other_formulas": [{"formula": "YMg4Ag", "space_group": "P-62m", "share_of_atoms": 0.857, "formation_energy_eV_per_atom": -0.161, "structure_is_by_analogy": true}, {"formula": "Mg", "share_of_atoms": 0.143}], "energy_above_that_mixture_meV_per_atom": 1}, "notes_on_the_results": {"notes": ["The relaxed crystal is itself among the listed phases, one built by analogy with a form of NdMg₅Ni.", "No lower state came from starting with parallel or opposed spins."]}, "run_times": {"relaxation_and_ground_state": ["The learned potential PET-MAD, first guess at the structure, which DFT may not use (14 atoms): 15 s on 4 vCPUs (AMD EPYC).", "r²SCAN single point, 3 runs (14 atoms): from 12 s (120 k-points, light settings) to 30 s (30 k-points, spin-polarised) on 4 vCPUs (AMD EPYC), summing to 55 s.", "r²SCAN single point, 8 runs: from 10 s (14 atoms, 120 k-points, spin-polarised, light settings) to 27 s (28 atoms, 72 k-points, spin-polarised, light settings) on 16 vCPUs, summing to 2.3 min.", "r²SCAN relaxation, 2 runs (14 atoms): 19 s (288 k-points, 4 steps) and 20 s (128 k-points, 8 steps) on 16 vCPUs (AMD EPYC).", "r²SCAN single point with band energies (14 atoms, 180 k-points, bands at 147 k-points): 15 s on 16 vCPUs (AMD EPYC).", "Together these used 55 vCPU-minutes."]}}